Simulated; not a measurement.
{"title": "On amorphous Al₂O₃ with 7.2 F per nm², BCl₃ hands one Cl to one Al atom, and leaves with one of the surface's halogen atoms", "sort": "barrier of a ligand exchange", "process": "A model of a step in thermal atomic layer etching. Materials and reagents are varied systematically, so this pair needn't be a known or workable etch.", "equation": "F* + BCl₃ → Cl* + BFCl₂", "notation": "A star marks what is bound to the surface. Each gas is the one written molecule, though some would condense or form dimers, as those of Al and Ga do strongly.", "surface": "amorphous Al₂O₃ with 7.2 F per nm². The reacting atom is one of the top Al atoms, chosen for its bonds to F. It starts with 2 O and 2 F as neighbours, of which 1 F is terminal. Only paths that hand the ligand to that atom were searched.", "series": [{"series": "On fluorides and fluorinated surfaces, BCl₃ hands one Cl to a metal atom, and leaves with one of the surface's halogen atoms", "what_changes": "the surface", "here": "amorphous Al₂O₃ with 7.2 F per nm²"}, {"series": "On surfaces of Al₂O₃ that end in a halide, BCl₃ hands one Cl to a metal atom, and leaves with one of the surface's halogen atoms", "what_changes": "the face or the site", "here": "amorphous Al₂O₃ with 7.2 F per nm²"}, {"series": "On amorphous Al₂O₃ with 7.2 F per nm², a reagent hands one Cl to one Al atom, and leaves with one of the surface's halogen atoms", "what_changes": "the reagent", "here": "BCl₃"}, {"series": "On amorphous Al₂O₃ with 7.2 F per nm², MCl₃ hands one Cl to one Al atom, and leaves with one of the surface's halogen atoms", "what_changes": "the central atom M", "here": "B"}, {"series": "On amorphous Al₂O₃ with 7.2 F per nm², BL₃ hands one L to one Al atom, and leaves with one of the surface's halogen atoms", "what_changes": "the ligand L", "here": "Cl"}], "method": {"slab": "The slab was cut from a glass that the learned potential PET-MAD-S 1.6 quenched from the melt, and that r²SCAN+rVV10 relaxed to zero stress. Its lower part is held, and carries three split water molecules. That potential placed the water, and annealed the slab, and r²SCAN+rVV10 then chose among several forms. The top's F atoms took the places of the hydroxyls from four split water molecules. A search with that potential then led to a lower form of its top, which DFT confirmed and relaxed. For this record DFT relaxed all but the 52 held atoms of the slab's 103 (Al₃₆H₆O₅₃F₈), in a periodic cell of 10.36 by 10.70 Å at 90° (1.11 nm²) that is 27.5 Å high.", "dft": "Plane-wave PAW DFT, with a cutoff of 570 eV (around which the plane waves fade out), the Γ point alone, Gaussian smearing of 0.02 eV and a dipole correction. Each gas is one molecule in a box, at the same cutoff. Structures were converged on r²SCAN+rVV10's own forces, to 0.03 eV/Å unless a doubt says otherwise, by our optimiser, in which a learned potential only chooses the next point. Each energy is then a single point with a search for lower electronic states, magnetic ones included. The values in HSE06-D3(BJ), rev-vdW-DF2, RPBE and ωB97M-V are such single points on r²SCAN+rVV10's structures, and not those methods' own minima or saddles. RPBE has no dispersion term, so can put a state that dispersion binds, as it does a large adsorbed molecule, far too high.", "search": "Paths were searched with the potential PET-MAD (PET-MAD-S 1.6, learned from r²SCAN without spin), with D3(BJ) added. From 39 choices of reacting atoms it relaxed 219 poses with the bonds half made, tried to climb from 33 of them to saddles, and drove the bonds from 20 other starts, and found 32 paths, repeats included. The choices were of these sorts: B goes to a terminal F of the same Al atom; B goes to a terminal F that isn't bonded to that Al atom; B goes to a bridging F of the same Al atom; B goes to a bridging F that isn't bonded to that Al atom. 7 of the lowest paths were then tried in DFT. The record gives one that runs downhill from the gas if there is one, and otherwise the lowest, preferring those without side reactions. Each saddle has a negative curvature in DFT, and was followed down on both sides. A lower path, or another reaction altogether, may exist. Any barrier between the gas and the path's start wasn't searched for in DFT. Where a path's products lie above its saddle, it was ranked mostly by their energy in the potential. The potential also searched for deeper bound states, from about 30 starts in which the ligand had already passed. In r²SCAN+rVV10, none had a rise to the products over 0.1 eV above the path's largest.", "zero_point_terms": "They are harmonic, from the vibrations of 9 atoms at and around the reacting bonds, with all the others held.", "warnings": "The optimiser's points go through the program's interface for dynamics, which can warn of a trajectory's energy whenever the search jumps to an unrelated structure. A real change of electronic state at a given structure shows against its single point, and is then listed as a doubt."}, "known_errors": ["This sort missed our check against the temperatures at which chlorosilanes begin to exchange Cl for F on fluoride powders, which tests only an order. Over 14 cases, the path's highest point over the free reagent in r²SCAN+rVV10 put 16 of 22 like pairs (73%) in the measured order, where the mark was 75% and chance gives 50%. No other reagent or sort of surface was tested. Si(CH₃)₄, which doesn't react, lay above SiCl₄ on 5 of the 5 fluorides that have both values, where the mark was 5 of 6. No single step's measured barrier was found.", "A search with twice the effort and another seed led DFT to a highest saddle or a product over 0.1 eV lower in 8 of 28 repeated cases (by up to 1.19 eV), and to another sort of outcome in 3. On bare oxides alone, it found a lower one in 4 of 7. A finer k-mesh changed 14 cases' energies by 0.003 eV on average (0.4% of their mean size), and by at most 0.01.", "Molecules and crystals passed our check of the changes between like cases, against measured or tabulated enthalpies, which include the vibrations that these energies lack. r²SCAN+rVV10's mean errors, with their shares of the enthalpies' mean size, were 0.17 eV (5%) for 19 sublimations of halides, 0.10 eV (9%) for 13 gaseous dimers and adducts, 0.31 eV (33%) for 9 gas reactions that each exchange two to four F for Cl (half of it from InF₃ alone) and 0.33 eV (35%) for 4 reactions that form gaseous acetylacetonates. In the first two groups its values mostly lie above the enthalpies. On r²SCAN+rVV10's structures the four shares were 4, 8, 50 and 52% in HSE06-D3(BJ); 11, 10, 39 and 46% in rev-vdW-DF2; 43, 42, 41 and 53% in RPBE; 4, 5, 35 and 24% in ωB97M-V.", "Energies are electronic ones, extrapolated to no smearing, with no zero-point, thermal or entropy terms and no spin–orbit coupling. They hold for this slab and coverage, and the slab's size wasn't varied for this case."], "doubts": ["This is one patch of 1.1 nm² of one glass, whose sites differ from each other and from other patches'.", "Some of these results are doubtful; see the notes after them."], "reacting_bonds": {"site_and_mechanism": "B goes to a terminal F of the same Al atom", "bonds_to_form": ["Cl106–Al84", "B104–F101"], "bonds_to_break": ["B104–Cl106"], "bonds_free_to_break_or_stay": ["F101–Al84"]}, "outcome": "Two saddles were found on the path. The step's largest rise is from the path's end to the products apart.", "values": [{"quantity": "barrier", "definition": "The energy of saddle 1 less that of the adsorbed complex. It's the path's largest rise from a minimum to a later saddle. The path itself starts 0.14 eV above the latter, and no barrier between those two was calculated.", "eV": {"r²SCAN+rVV10": 0.22, "HSE06-D3(BJ)": 0.24, "rev-vdW-DF2": 0.24, "RPBE": 0.32, "ωB97M-V": 0.2}, "agreement": "The slab's 4 methods with dispersion span 0.04 eV, or 18% of r²SCAN+rVV10's value.", "zero_point_term_to_add_eV": {"r²SCAN+rVV10": -0.02}}, {"quantity": "saddle's energy from the gas", "definition": "The energy of saddle 1 less that of the reactants apart. It's negative where the saddle lies below the gas's level.", "eV": {"r²SCAN+rVV10": -0.3, "HSE06-D3(BJ)": -0.3, "rev-vdW-DF2": -0.17, "RPBE": 0.48, "ωB97M-V": -0.33}, "agreement": "The slab's 4 methods with dispersion agree on the sign, and span 0.16 eV, or 53% of r²SCAN+rVV10's value. RPBE, without dispersion, has the opposite sign to r²SCAN+rVV10.", "zero_point_term_to_add_eV": {"r²SCAN+rVV10": 0.0}}, {"quantity": "reverse barrier", "definition": "The energy of saddle 1 less that of the path's end. It's the largest such rise on the way back from the path's end.", "eV": {"r²SCAN+rVV10": 0.56, "HSE06-D3(BJ)": 0.59, "rev-vdW-DF2": 0.54, "RPBE": 0.7, "ωB97M-V": 0.56}, "agreement": "The slab's 4 methods with dispersion span 0.05 eV, or 9% of r²SCAN+rVV10's value.", "zero_point_term_to_add_eV": {"r²SCAN+rVV10": -0.03}}, {"quantity": "largest rise", "definition": "Each method's own largest rise from one state to a later one, between the reactants and the products, among the states that it calculated. In r²SCAN+rVV10 it's from the path's end to the products apart.", "eV": {"r²SCAN+rVV10": 0.49, "HSE06-D3(BJ)": 0.48, "rev-vdW-DF2": 0.4, "RPBE": 0.48, "ωB97M-V": 0.49}, "agreement": "The slab's 4 methods with dispersion span 0.09 eV, or 18% of r²SCAN+rVV10's value.", "zero_point_term_to_add_eV": {"r²SCAN+rVV10": -0.02}}, {"quantity": "adsorption energy", "definition": "The energy of intermediate 1 less that of the reactants apart. It's negative where the gas binds. That state is a chemically bound adduct, with B104–F101 formed. Only places near the reacting sites were searched.", "eV": {"r²SCAN+rVV10": -0.57, "HSE06-D3(BJ)": -0.59, "rev-vdW-DF2": -0.4, "RPBE": 0.24, "ωB97M-V": -0.55}, "agreement": "The slab's 4 methods with dispersion agree on the sign, and span 0.19 eV, or 33% of r²SCAN+rVV10's value. RPBE, without dispersion, has the opposite sign to r²SCAN+rVV10.", "zero_point_term_to_add_eV": {"r²SCAN+rVV10": 0.03}}, {"quantity": "reaction energy", "definition": "The energy of the products apart less that of the reactants apart. It's negative where the step releases energy. The surface after was relaxed from this path's end, and may not be in its lowest form.", "eV": {"r²SCAN+rVV10": -0.37, "HSE06-D3(BJ)": -0.42, "rev-vdW-DF2": -0.31, "RPBE": -0.25, "ωB97M-V": -0.41}, "agreement": "The slab's 4 methods with dispersion agree on the sign, and span 0.11 eV, or 30% of r²SCAN+rVV10's value. RPBE, without dispersion, has the same sign as r²SCAN+rVV10.", "zero_point_term_to_add_eV": {"r²SCAN+rVV10": 0.01}}, {"quantity": "reaction energy before anything leaves", "definition": "The energy of the path's end less that of the reactants apart.", "eV": {"r²SCAN+rVV10": -0.86, "HSE06-D3(BJ)": -0.9, "rev-vdW-DF2": -0.71, "RPBE": -0.21, "ωB97M-V": -0.89}, "agreement": "The slab's 4 methods with dispersion agree on the sign, and span 0.19 eV, or 22% of r²SCAN+rVV10's value. RPBE, without dispersion, has the same sign as r²SCAN+rVV10.", "zero_point_term_to_add_eV": {"r²SCAN+rVV10": 0.03}}, {"quantity": "desorption energy of what leaves", "definition": "The energy of the products apart less that of the path's end. It includes the surface's relaxation afterwards, and no barrier to it was searched for.", "eV": {"r²SCAN+rVV10": 0.49, "HSE06-D3(BJ)": 0.48, "rev-vdW-DF2": 0.4, "RPBE": -0.04, "ωB97M-V": 0.49}, "agreement": "The slab's 4 methods with dispersion agree on the sign, and span 0.09 eV, or 18% of r²SCAN+rVV10's value. RPBE, without dispersion, has the opposite sign to r²SCAN+rVV10.", "zero_point_term_to_add_eV": {"r²SCAN+rVV10": -0.02}}], "rate_constants": {"about": "log₁₀ of rates in s⁻¹ over one saddle at one site, by harmonic transition-state theory. Each takes its method's energies, and r²SCAN+rVV10's quantum vibrations of the atoms that the zero-point terms cover, with those under 50 cm⁻¹ raised to that. The spread is that of the methods with dispersion. It isn't the whole error, since tunnelling, other paths, anharmonic motion and the other atoms' entropy are left out. None is given where a barrier is too low for the theory, or from a molecule that the method binds by under 3kT. They haven't been checked against measurements, and aren't rates of growth or etching.", "tables": [{"of": "From the gas over saddle 1. It's for a free site and an ideal gas at 1 Torr, and holds while adsorbed molecules mostly desorb again. None is given where they would mostly fill the site.", "rates": [{"celsius": 150, "log10_per_second": {"r²SCAN+rVV10": 4.2, "HSE06-D3(BJ)": 4.3, "rev-vdW-DF2": 2.7, "RPBE": -5.1, "ωB97M-V": 4.6}, "spread_in_decades": 1.9}, {"celsius": 250, "log10_per_second": {"r²SCAN+rVV10": 3.7, "HSE06-D3(BJ)": 3.8, "rev-vdW-DF2": 2.4, "RPBE": -3.8, "ωB97M-V": 4.0}, "spread_in_decades": 1.6}, {"celsius": 350, "log10_per_second": {"r²SCAN+rVV10": 3.3, "HSE06-D3(BJ)": 3.4, "rev-vdW-DF2": 2.3, "RPBE": -3.0, "ωB97M-V": 3.6}, "spread_in_decades": 1.3}]}, {"of": "From the adsorbed complex over saddle 1. The molecule can desorb instead, so this doesn't rank gases by how readily they react. Another stretch of the step rises by more than this barrier, so the whole step can be slower.", "rates": [{"celsius": 150, "log10_per_second": {"r²SCAN+rVV10": 9.6, "HSE06-D3(BJ)": 9.3, "rev-vdW-DF2": 9.3, "RPBE": null, "ωB97M-V": 9.9}, "spread_in_decades": 0.6}, {"celsius": 250, "log10_per_second": {"r²SCAN+rVV10": 10.1, "HSE06-D3(BJ)": 9.8, "rev-vdW-DF2": 9.8, "RPBE": null, "ωB97M-V": 10.3}, "spread_in_decades": 0.5}, {"celsius": 350, "log10_per_second": {"r²SCAN+rVV10": 10.4, "HSE06-D3(BJ)": 10.2, "rev-vdW-DF2": 10.2, "RPBE": null, "ωB97M-V": 10.6}, "spread_in_decades": 0.4}]}, {"of": "Backwards from the path's end over saddle 1. The molecule can desorb instead, so this doesn't rank gases by how readily they react.", "rates": [{"celsius": 150, "log10_per_second": {"r²SCAN+rVV10": 5.5, "HSE06-D3(BJ)": 5.1, "rev-vdW-DF2": 5.8, "RPBE": null, "ωB97M-V": 5.5}, "spread_in_decades": 0.7}, {"celsius": 250, "log10_per_second": {"r²SCAN+rVV10": 6.7, "HSE06-D3(BJ)": 6.4, "rev-vdW-DF2": 6.9, "RPBE": null, "ωB97M-V": 6.7}, "spread_in_decades": 0.5}, {"celsius": 350, "log10_per_second": {"r²SCAN+rVV10": 7.6, "HSE06-D3(BJ)": 7.3, "rev-vdW-DF2": 7.7, "RPBE": null, "ωB97M-V": 7.5}, "spread_in_decades": 0.4}]}]}, "notes": ["The potential also found a route to the products apart with no saddle, whose top it puts at -0.3 eV, so the gas may be able to leave without crossing this one."], "states": {"about": "All of these are r²SCAN+rVV10's, unless a key names another method. An atom's number is its place in the cell, and a bonded neighbour is any atom within about 1.3 times the sum of the covalent radii, which at a saddle can be a mere contact. Energies count from the surface before the step, with any arriving gas far away. An imaginary wavenumber is from DFT's curvature along a direction that the optimiser's model gave, so its size is a lower limit. Stiff vibrations are the harmonic ones above 1300 cm⁻¹, of the atoms around the reacting bonds alone. A slab's gap and edges are those of the whole thin slab at its k-points, surface states and underside included, so they aren't the material's own. Where a molecule has no bound empty level, its LUMO is a state of its box. The dipole is the whole cell's, and is positive where its positive end is on top.", "in_order": [{"state": "the surface before the step", "is": "a minimum", "lengths_Å": {"F101–Al84": 1.64}, "bonded_neighbours_Å": {"Al84": "F101 1.64, F100 1.75, O86 1.78, O87 1.80", "F101": "Al84 1.64"}, "bader_charges_e": {"Al84": 2.6, "F101": -0.87}, "gap_eV": {"r²SCAN+rVV10": 4.63, "HSE06-D3(BJ)": 5.66}, "band_edges_from_the_vacuum_eV": {"r²SCAN+rVV10": {"highest_filled": -8.27, "lowest_empty": -3.63}, "HSE06-D3(BJ)": {"highest_filled": -9.13, "lowest_empty": -3.47}}, "dipole_e_Å": -1.2}, {"state": "the arriving gas", "is": "a molecule of BCl₃", "lengths_Å": {"B104–Cl106": 1.74}, "bonded_neighbours_Å": {"B104": "Cl105 1.74, Cl106 1.74, Cl107 1.74", "Cl106": "B104 1.74"}, "bader_charges_e": {"B104": 2.12, "Cl106": -0.71}, "homo_lumo_gap_eV": {"r²SCAN+rVV10": 5.6, "HSE06-D3(BJ)": 6.52}}, {"state": "the adsorbed complex", "is": "a minimum off the path, the lowest that was found with the gas whole (but for the path's own adduct), which may lie at another site", "energy_eV": -0.52, "lengths_Å": {"B104–Cl106": 1.79, "Cl106–Al89": 2.75, "Cl107–F103": 2.92}, "bonded_neighbours_Å": {"Al89": "O90 1.81, O81 1.85, O78 1.85, O56 1.94, F71 1.83, Cl106 2.75", "F103": "Al73 1.64", "B104": "Cl107 1.72, Cl105 1.72, Cl106 1.79", "Cl106": "B104 1.79, Al89 2.75", "Cl107": "B104 1.72"}, "bader_charges_e": {"Al89": 2.6, "F103": -0.88, "B104": 2.12, "Cl106": -0.72, "Cl107": -0.69, "sum over the atoms from the gas": 0.03}, "gap_eV": {"r²SCAN+rVV10": 4.64, "HSE06-D3(BJ)": 5.67}, "dipole_e_Å": -0.91, "other_bonds_since_the_reactants": "Al89–Cl106 formed"}, {"state": "the path's start", "is": "a minimum", "energy_eV": -0.38, "lengths_Å": {"Cl106–Al84": 3.52, "B104–F101": 2.64, "B104–Cl106": 1.75, "F101–Al84": 1.65}}, {"state": "saddle 1", "is": "a saddle", "energy_eV": -0.3, "lengths_Å": {"Cl106–Al84": 2.94, "B104–F101": 1.92, "B104–Cl106": 1.8, "F101–Al84": 1.69}, "angles_deg": {"B104–Cl106–Al84": 78, "F101–Al84–Cl106": 67, "Cl106–B104–F101": 96, "Al84–F101–B104": 118}, "imaginary_wavenumber_per_cm": 138, "bonded_neighbours_Å": {"Al84": "F101 1.69, F100 1.75, O86 1.76, O87 1.78", "F101": "Al84 1.69", "B104": "Cl105 1.75, Cl107 1.78, Cl106 1.80", "Cl106": "B104 1.80"}, "bader_charges_e": {"Al84": 2.6, "F101": -0.85, "B104": 2.14, "Cl106": -0.72}, "gap_eV": {"r²SCAN+rVV10": 4.29, "HSE06-D3(BJ)": 5.13}, "dipole_e_Å": -1.28}, {"state": "intermediate 1", "is": "a minimum", "energy_eV": -0.57, "lengths_Å": {"Cl106–Al84": 2.25, "B104–F101": 1.46, "B104–Cl106": 2.04, "F101–Al84": 1.93}, "bonded_neighbours_Å": {"Al84": "F100 1.75, F101 1.93, O86 1.80, O87 1.80, Cl106 2.25", "F101": "B104 1.46, Al84 1.93", "B104": "F101 1.46, Cl105 1.76, Cl107 1.79, Cl106 2.04", "Cl106": "B104 2.04, Al84 2.25"}, "bader_charges_e": {"Al84": 2.59, "F101": -0.89, "B104": 2.17, "Cl106": -0.71}, "gap_eV": {"r²SCAN+rVV10": 4.52, "HSE06-D3(BJ)": 5.36}, "dipole_e_Å": -1.27, "other_bonds_since_the_reactants": "Al75–F100 formed, and Al63–F100 parted"}, {"state": "saddle 2", "is": "a saddle", "energy_eV": -0.5, "lengths_Å": {"Cl106–Al84": 2.16, "B104–F101": 1.38, "B104–Cl106": 2.54, "F101–Al84": 2.1}, "angles_deg": {"B104–Cl106–Al84": 79, "F101–Al84–Cl106": 80, "Cl106–B104–F101": 83, "Al84–F101–B104": 117}, "imaginary_wavenumber_per_cm": 96, "bonded_neighbours_Å": {"Al84": "F100 1.76, F101 2.10, O86 1.79, O87 1.81, Cl106 2.16", "F101": "B104 1.38, Al84 2.10", "B104": "F101 1.38, Cl105 1.73, Cl107 1.75", "Cl106": "Al84 2.16"}, "bader_charges_e": {"Al84": 2.58, "F101": -0.9, "B104": 2.23, "Cl106": -0.76}, "gap_eV": {"r²SCAN+rVV10": 4.6, "HSE06-D3(BJ)": 5.64}, "dipole_e_Å": -1.18, "other_bonds_since_the_reactants": "Al75–F100 formed, and Al63–F100 parted"}, {"state": "the path's end", "is": "a minimum", "energy_eV": -0.86, "lengths_Å": {"Cl106–Al84": 2.1, "B104–F101": 1.3, "B104–Cl106": 3.28, "F101–Al84": 5.06}, "stiff_vibrations_per_cm": [1367], "bonded_neighbours_Å": {"Al84": "F100 1.73, O86 1.78, O87 1.80, Cl106 2.10", "F101": "B104 1.30", "B104": "F101 1.30, Cl105 1.72, Cl107 1.78", "Cl106": "Al84 2.10"}, "bader_charges_e": {"Al84": 2.56, "F101": -0.83, "B104": 2.27, "Cl106": -0.82}, "gap_eV": {"r²SCAN+rVV10": 4.65, "HSE06-D3(BJ)": 5.68}, "dipole_e_Å": -0.89, "other_bonds_since_the_reactants": "Al89–Cl107 formed"}, {"state": "the surface after the step", "is": "a minimum", "lengths_Å": {"Cl106–Al84": 2.08}, "bonded_neighbours_Å": {"Al84": "F100 1.75, O86 1.78, O87 1.80, Cl106 2.08", "Cl106": "Al84 2.08"}, "bader_charges_e": {"Al84": 2.56, "Cl106": -0.82}, "gap_eV": {"r²SCAN+rVV10": 4.64, "HSE06-D3(BJ)": 5.67}, "band_edges_from_the_vacuum_eV": {"r²SCAN+rVV10": {"highest_filled": -8.24, "lowest_empty": -3.6}, "HSE06-D3(BJ)": {"highest_filled": -9.1, "lowest_empty": -3.43}}, "dipole_e_Å": -1.18}, {"state": "the leaving gas", "is": "a molecule of BCl₂F", "lengths_Å": {"B104–F101": 1.31}, "stiff_vibrations_per_cm": [1323], "bonded_neighbours_Å": {"F101": "B104 1.31", "B104": "F101 1.31, Cl107 1.74, Cl105 1.74"}, "bader_charges_e": {"F101": -0.84, "B104": 2.27}, "homo_lumo_gap_eV": {"r²SCAN+rVV10": 6.59, "HSE06-D3(BJ)": 7.53}}]}, "structures": {"about": "Positions in Å of the reacting groups and the atoms that hold them, with the vacuum along +z. The minima and saddles are r²SCAN+rVV10's. The slab is periodic in its plane, so two bonded atoms may be printed a cell apart.", "the path's start": "Al84 7.93 0.13 15.72; O86 7.72 1.89 15.76; O87 6.61 -0.64 14.77; Al89 7.79 -4.91 15.09; F100 9.48 0.30 14.93; F101 8.21 -0.72 17.10; B104 6.21 -1.35 18.69; Cl105 7.19 -1.13 20.10; Cl106 5.29 -0.02 18.03; Cl107 6.00 -2.95 18.01", "saddle 1": "Al84 7.89 0.15 15.73; O86 7.71 1.91 15.76; O87 6.62 -0.65 14.76; Al89 7.79 -4.90 15.10; F100 9.45 0.28 14.96; F101 8.29 -0.81 17.07; B104 6.94 -1.13 18.39; Cl105 7.85 -0.81 19.85; Cl106 5.81 0.15 17.81; Cl107 6.51 -2.80 18.00", "saddle 2": "Al84 7.57 0.17 16.11; O86 7.48 1.91 15.72; O87 6.57 -0.62 14.83; Al89 7.79 -4.95 15.11; F100 9.31 0.42 15.97; F101 8.22 -1.76 16.64; B104 7.97 -2.18 17.93; Cl105 9.22 -1.94 19.10; Cl106 6.68 0.00 18.07; Cl107 6.76 -3.43 18.10", "the path's end": "Al84 7.87 0.12 15.79; O86 7.68 1.89 15.75; O87 6.60 -0.64 14.77; Al89 7.79 -4.90 15.20; F100 9.48 0.25 15.13; F101 9.43 -3.85 18.51; B104 8.18 -3.88 18.85; Cl105 7.63 -3.30 20.38; Cl106 7.93 -0.84 17.65; Cl107 7.00 -4.65 17.76"}, "notes_on_the_results": {"doubts": ["One of the potential's lowest adsorbed complexes reacted as DFT relaxed it, by this step or another, so there may be a way with no barrier."]}, "run_times": ["search for a molecule's low forms with the learned potential OrbMol-v2, 2 runs (4 atoms): 10 to 11 s each on 8 vCPUs (AMD EPYC).", "search for the step's paths with the learned potential PET-MAD and D3(BJ) (107 atoms): 4,985 s on 16 vCPUs (AMD EPYC).", "r²SCAN+rVV10 relaxation, with the learned potential PET-MAD choosing the steps, 11 runs (103 to 107 atoms): 36 to 114 s each on 16 vCPUs (AMD EPYC, Intel Xeon).", "r²SCAN+rVV10 single point, with a search for lower electronic states, 16 runs (103 to 107 atoms): 40 to 110 s each on 16 vCPUs (AMD EPYC, Intel Xeon).", "r²SCAN+rVV10 relaxation of a molecule in the DFT code, with the learned potential PET-MAD choosing the steps, 3 runs (4 atoms): 17 to 24 s each on 8 vCPUs (AMD EPYC).", "r²SCAN+rVV10 single point of a molecule in the DFT code, with a search for lower electronic states, 5 runs (4 atoms): 17 to 38 s each on 8 vCPUs (AMD EPYC).", "r²SCAN+rVV10 search for saddles and their ends in the DFT code, with the learned potential PET-MAD choosing the steps (107 atoms): 1,585 s on 16 vCPUs (AMD EPYC).", "rev-vdW-DF2 single point of a molecule in the DFT code, with a search for lower electronic states, 4 runs (4 atoms): 12 to 36 s each on 8 vCPUs (AMD EPYC).", "RPBE single point of a molecule in the DFT code, with a search for lower electronic states, 4 runs (4 atoms): 7 to 18 s each on 8 vCPUs (AMD EPYC).", "HSE06-D3(BJ) single point of a molecule in the DFT code, with a search for lower electronic states, 4 runs (4 atoms): 13 to 36 s each on 8 vCPUs (AMD EPYC).", "ωB97M-V single point of a molecule in the DFT code, with a search for lower electronic states, 4 runs (4 atoms): 33 to 93 s each on 8 vCPUs (AMD EPYC).", "rev-vdW-DF2 single point, with a search for lower electronic states, 3 runs (103 atoms): 38 to 57 s each on 16 vCPUs (AMD EPYC).", "RPBE single point, with a search for lower electronic states, 3 runs (103 atoms): 21 to 41 s each on 16 vCPUs (AMD EPYC, Intel Xeon).", "HSE06-D3(BJ) single point, with a search for lower electronic states, 3 runs (103 atoms): 11 to 14 s each on one H200.", "ωB97M-V single point, with a search for lower electronic states, 3 runs (103 atoms): 21 to 22 s each on one H200.", "rev-vdW-DF2 single points on 6 structures in the DFT code, with a search for lower electronic states (107 atoms): 294 s on 16 vCPUs (Intel Xeon).", "RPBE single points on 6 structures in the DFT code, with a search for lower electronic states (107 atoms): 328 s on 16 vCPUs (Intel Xeon).", "HSE06-D3(BJ) single points on 6 structures in the DFT code, with a search for lower electronic states (107 atoms): 1,433 s on 16 vCPUs (Intel Xeon).", "ωB97M-V single points on 6 structures in the DFT code, with a search for lower electronic states (107 atoms): 2,453 s on 16 vCPUs (AMD EPYC).", "r²SCAN+rVV10 force constants by finite differences in the DFT code, 7 runs (103 to 107 atoms): 237 to 588 s each on 16 vCPUs (AMD EPYC, Intel Xeon).", "r²SCAN+rVV10 force constants by finite differences in the DFT code, 2 runs (4 atoms): 56 to 57 s each on 8 vCPUs (AMD EPYC).", "search for bound states with the learned potential PET-MAD and D3(BJ) (107 atoms): 244 s on 16 vCPUs (Intel Xeon).", "search for low forms with the learned potential PET-MAD and D3(BJ) (103 atoms): 1,075 s on 16 vCPUs (AMD EPYC).", "r²SCAN+rVV10 relaxation of a molecule in the DFT code, with the learned potential OrbMol-v2 choosing the steps, 2 runs (4 atoms): 14 to 22 s each on 16 vCPUs (AMD EPYC)."]}